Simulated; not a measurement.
{"formula": "CsSbCl6", "space_group": "C2/c", "property": "refractive index and optical absorption", "method": {"name": "r²SCAN+rVV10 by independent particles, moved to HSE06's gap, without excitons, local fields, phonons or spin–orbit coupling", "program": "dft", "known_error": "In our tests on 54 crystals with direct gaps over 1.2 eV, it missed the refractive index measured below the gap by 3% on average, while Abbe numbers were about a quarter too high, and absorption near the edge was often only half the measured."}, "notes": ["If p, d or f levels of Sb form a band edge, spin–orbit coupling mixes them, which can brighten a weak or forbidden transition, though not one that parity forbids.", "The onsets share the error of HSE06's gap. In our tests on 31 oxides and halides of Zn, Cd, Ga, In, Ge, Sn or Sb, HSE06's gap was nearly always narrower than the measured one, by 0.55 eV on average.", "The remaining notes are on the crystal's structure and ground state.", "The gap of a halide in r²SCAN+rVV10 is typically 25 to 35% too narrow, by our tests."], "caution": "The crystal's structure or ground state is in some doubt; see the notes after the results.", "values": {"refractive_index_at_long_wavelengths": 1.82, "electronic_permittivity": 3.3, "refractive_index_at_589_nm": 1.86, "refractive_index_at_589_nm_by_polarisation": {"along b": 1.86, "at 9° from c": 1.86, "nearly perpendicular to the bc plane": 1.87}, "birefringence_at_long_wavelengths": 0.008, "birefringence_at_589_nm": 0.011, "abbe_number": 23, "onset_of_direct_absorption_at_1_per_μm_eV": 3.58, "onset_above_band_gap_eV": 0.16, "onset_of_direct_absorption_at_10_per_μm_eV": 3.83, "direct_absorption_at_589_nm_per_μm": 0, "efficiency_of_an_ideal_solar_cell_0.5_μm_thick_by_direct_absorption_percent": 1.0}, "structure": {"cell": {"a": 12.176, "b": 6.334, "c": 12.263, "beta": 101.98}, "sites": [["Cs", "4e", 0, 0.1126, 0.25], ["Sb", "4c", 0.25, 0.25, 0], ["Cl", "8f", 0.0767, 0.3857, 0.8935], ["Cl", "8f", 0.1528, 0.058, 0.5402], ["Cl", "8f", 0.2142, 0.4186, 0.1638]], "relaxed_in": "r²SCAN+rVV10", "starting_structure": "a calculated one from the Materials Project"}, "ground_state": {"method": "r²SCAN+rVV10", "program": "dft", "energy_above_hull_meV_per_atom": 0, "magnetic_order": "none"}, "notes_on_the_results": {"notes": ["Every transition is moved up by 0.91 eV, which makes the least direct gap 3.42 eV, as in HSE06. That is also its band gap.", "The transition across r²SCAN+rVV10's least direct gap, at Γ, is forbidden or nearly so: its Kane energy 2|p|²/m is under 0.01 eV. No transition at that point up to 3.0 eV higher has a mean Kane energy of 1 eV.", "The polarisations' onsets lie close together: their spread, from where one reaches 1 per μm to where all do, is 0.04 eV.", "Up to 10 eV, the mean ε₂, smoothed by 0.1 eV, has peaks of 1.8 at 4.2 eV, 7.8 at 7.5 eV and 5.2 at 8.9 eV.", "The remaining notes are on the crystal's structure and ground state.", "Learned potentials relaxed some other structures of this formula and put them higher, and DFT didn't calculate them, so one may still be lower."]}, "run_times": {"this_property": ["HSE06 single point with band energies (16 atoms, 24 k-points, bands at 3 k-points): 35 s on 16 vCPUs (Intel Xeon).", "r²SCAN+rVV10 single point with independent-particle optics (16 atoms, 50 k-points, 148 bands, k·p interpolation between the k-points): 33 s on 16 vCPUs (Intel Xeon).", "r²SCAN+rVV10 single point with independent-particle optics (16 atoms, 50 k-points, 1 k-point for the optics, 35 empty bands): 21 s on 16 vCPUs (Intel Xeon).", "Together these used 24 vCPU-minutes."]}}